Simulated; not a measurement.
{"material": "Rh5B4", "space_group": "P6_3/mmc (194)", "method": "Plane-wave PAW DFT in our DFT code, on a perfect, fully ordered crystal, which may really be disordered, or stable only at another pressure or temperature. The main method, r²SCAN, relaxed it at 0 K within its space group, and searched its primitive cell for a lower electronic or magnetic state. Its Fermi surface is in r²SCAN, PBEsol, LAK (the meta-GGA of Lebeda, Aschebrock and Kümmel), HSE06 and r²SCAN with spin–orbit coupling, all from that structure and any moments, with no further search. Spin–orbit coupling is left out unless it's named. The interpolated bands were cut into sheets at a row of energies, for a thermal mean at 295 K, and Chambers's formula was summed over the electrons' semiclassical orbits on them, without magnetic breakdown. Except in any section on phonons, the scattering isn't calculated. Every state is assumed to have either the same mean free path λ or the same relaxation time, whose size then cancels from the weak-field Hall coefficient. In r²SCAN, PBEsol, LAK, HSE06 and r²SCAN with spin–orbit coupling the sheets are the program's coarser ones, since the run with the usual ones failed. The Hall tensors for assumed scattering in r²SCAN, PBEsol, LAK, HSE06 and r²SCAN with spin–orbit coupling, at 295 K, and any bands' parts of them, come instead from further runs, in which our own code summed the weak-field limit of Chambers's formula over the sheets' triangles, with no orbits. Those sheets were cut at the usual accuracy, though in HSE06 without the program's optional refinement.", "definitions": "The Hall tensor R is that of E = (R B) × J, and is negative for electrons. Its mean is a third of its trace. The Hall density is 1/|eR|, from that mean, and counts the carriers only for a single round pocket. ρλ is the resistivity times an equal path, and its mean is that of the mean conductivity. The Hall mobility is the size of the mean R over the mean resistivity, so in an anisotropic metal it mixes directions. It's left out where the anisotropy is extreme, or puts it above the mobility for every choice of axes. The ballistic conductance is per area of the named plane. x lies along a, y in the plane of a and b, and z at right angles to both.", "tests": "Our tests, as shares of a Hall tensor's largest component (or of 0.5e-10 m³/C, if that is more), for assumed scattering: in the main method, finer meshes and sheets moved about 4,000 metals' tensors at 0 K by a median 0.3%, about one in 100 by over 10%, and the worst by 56%. Our own sum over the triangles stands in for the orbits where the usual sheets failed, where ρλ differs over tenfold between directions, or where the tensors at 0 and 295 K lie very far apart. In PBEsol, VASP with BoltzTraP2 repeated 131 cells of up to 8 atoms within a median 2.5% for equal paths and 5% for equal times, though a tenth were over about 20% off, and the worst 73%. The finer settings moved the mean transverse magnetoresistance at 100 T nm by a median 0.3% of itself and up to 20%, where it's over 0.001%. HSE06's k-mesh is twice as coarse as the others', and neither it nor the phonons' meshes were tested.", "lab_check": "Our Hall coefficients missed their lab check, which was fixed beforehand for equal paths. In 15 nonmagnetic compounds at room temperature, two of them silicides and none an aluminide, the main method's differed from the measured ones by a median 59%, with one sign wrong, and 5 of 14 elements' signs were wrong too. For equal times the compounds' differed by 57%, with no sign wrong. With the phonons' own scattering they differed by 39%, with no sign wrong, in the 14 that gave a value. Most of the measurements are of films or were read off figures, and three doubtful ones were left out. Other studies of three of our worst misses, which we looked for only afterwards, differ from those used by up to tenfold and lie nearer to ours, so these figures may overstate our errors up to twofold.", "series": ["The B–Rh system: Hall coefficients"], "doubts": ["Some of these results are doubtful; see the notes after them."], "with_the_phonons'_scattering": "Its phonons weren't calculated, so its stability is unchecked too.", "Hall_coefficient_at_295_K_for_assumed_scattering_1e-10_m3_C": {"r²SCAN": {"equal_mean_free_paths": {"field along a": 3.27, "field along c": 0.566, "mean": 2.37}, "equal_relaxation_times": {"field along a": 4.8, "field along c": -0.852, "mean": 2.91}}, "PBEsol": {"equal_mean_free_paths": {"field along a": 3.18, "field along c": 0.532, "mean": 2.3}, "equal_relaxation_times": {"field along a": 4.76, "field along c": -0.825, "mean": 2.9}}, "LAK": {"equal_mean_free_paths": {"field along a": 3.56, "field along c": 0.503, "mean": 2.54}, "equal_relaxation_times": {"field along a": 4.79, "field along c": -1.04, "mean": 2.85}}, "HSE06": {"equal_mean_free_paths": {"field along a": 3.46, "field along c": 0.98, "mean": 2.63}, "equal_relaxation_times": {"field along a": 4.93, "field along c": -0.851, "mean": 3.0}}, "r²SCAN with spin–orbit coupling": {"equal_mean_free_paths": {"field along a": 3.22, "field along c": 0.935, "mean": 2.46}, "equal_relaxation_times": {"field along a": 4.86, "field along c": -0.066, "mean": 3.22}}}, "its_mean_for_equal_paths": {"sign": "All 5 methods with a value have it positive, though they share that assumption.", "range_across_methods_1e-10_m3_C": 0.33, "as_percent_of_their_mean_size": 13.0}, "from_that_mean": {"r²SCAN": {"sign": "as of holes", "Hall_density_1e22_per_cm3": 2.63, "Hall_density_per_atom": 0.283, "Hall_mobility_for_each_nm_of_path_cm2_V_s": 1.51}, "PBEsol": {"sign": "as of holes", "Hall_density_1e22_per_cm3": 2.71, "Hall_density_per_atom": 0.292, "Hall_mobility_for_each_nm_of_path_cm2_V_s": 1.47}, "LAK": {"sign": "as of holes", "Hall_density_1e22_per_cm3": 2.46, "Hall_density_per_atom": 0.264, "Hall_mobility_for_each_nm_of_path_cm2_V_s": 1.61}, "HSE06": {"sign": "as of holes", "Hall_density_1e22_per_cm3": 2.37, "Hall_density_per_atom": 0.255, "Hall_mobility_for_each_nm_of_path_cm2_V_s": 1.66}, "r²SCAN with spin–orbit coupling": {"sign": "as of holes", "Hall_density_1e22_per_cm3": 2.54, "Hall_density_per_atom": 0.273, "Hall_mobility_for_each_nm_of_path_cm2_V_s": 1.53}}, "by_band_in_r²SCAN_for_equal_paths": {"about": "The bands near the Fermi level, upwards in energy, but for those with next to no part. Two that a screw axis sticks together on a face of the zone count as one.", "bands": [{"percent_of_the_conductivity": 25.6, "part_of_the_mean_Hall_coefficient_1e-10_m3_C": 4.0}, {"percent_of_the_conductivity": 70.4, "part_of_the_mean_Hall_coefficient_1e-10_m3_C": -1.06}, {"percent_of_the_conductivity": 4.0, "part_of_the_mean_Hall_coefficient_1e-10_m3_C": -0.566}]}, "magnetoresistance": {"about": "The rise of the resistivity in a field, in % and to no finer than 0.001, for equal paths. It depends only on the field times the path. A mean is over fields and currents along x, y and z. These values have no lab check.", "transverse_mean": {"r²SCAN": {"100 T nm": 2.4, "1000 T nm": 56.0}, "PBEsol": {"100 T nm": 2.4, "1000 T nm": 56.0}, "LAK": {"100 T nm": 2.4, "1000 T nm": 56.0}, "HSE06": {"100 T nm": 2.5, "1000 T nm": 58.0}, "r²SCAN with spin–orbit coupling": {"100 T nm": 3.1, "1000 T nm": 75.0}}, "longitudinal_mean": {"r²SCAN": {"100 T nm": 1.2, "1000 T nm": 19.0}, "PBEsol": {"100 T nm": 1.2, "1000 T nm": 19.0}, "LAK": {"100 T nm": 1.2, "1000 T nm": 18.0}, "HSE06": {"100 T nm": 1.3, "1000 T nm": 20.0}, "r²SCAN with spin–orbit coupling": {"100 T nm": 0.99, "1000 T nm": 15.0}}, "in_r²SCAN_at_100_T_nm": {"field along x": {"current along x": 1.1, "current along y": 1.6, "current along z": 4.2}, "field along y": {"current along x": 1.6, "current along y": 1.1, "current along z": 4.2}, "field along z": {"current along x": 1.4, "current along y": 1.4, "current along z": 1.4}}}, "Fermi_surface": {"r²SCAN": {"rho_lambda_1e-16_ohm_m2": {"along a": 16.4, "along c": 14.5, "mean": 15.7}, "mean_speed_1e5_m_s": 4.39, "ballistic_conductance_1e15_S_m2": {"(0001)": 0.478, "(10-10)": 0.453, "(11-20)": 0.46, "(10-11)": 0.456}}, "PBEsol": {"rho_lambda_1e-16_ohm_m2": {"along a": 16.3, "along c": 14.4, "mean": 15.6}, "mean_speed_1e5_m_s": 4.13, "ballistic_conductance_1e15_S_m2": {"(0001)": 0.482, "(10-10)": 0.454, "(11-20)": 0.462, "(10-11)": 0.457}}, "LAK": {"rho_lambda_1e-16_ohm_m2": {"along a": 16.4, "along c": 14.6, "mean": 15.8}, "mean_speed_1e5_m_s": 4.5, "ballistic_conductance_1e15_S_m2": {"(0001)": 0.475, "(10-10)": 0.451, "(11-20)": 0.459, "(10-11)": 0.454}}, "HSE06": {"rho_lambda_1e-16_ohm_m2": {"along a": 16.4, "along c": 14.8, "mean": 15.8}, "mean_speed_1e5_m_s": 5.16, "ballistic_conductance_1e15_S_m2": {"(0001)": 0.474, "(10-10)": 0.452, "(11-20)": 0.46, "(10-11)": 0.454}}, "r²SCAN with spin–orbit coupling": {"rho_lambda_1e-16_ohm_m2": {"along a": 16.7, "along c": 15.1, "mean": 16.1}, "mean_speed_1e5_m_s": 4.09, "ballistic_conductance_1e15_S_m2": {"(0001)": 0.46, "(10-10)": 0.444, "(11-20)": 0.453, "(10-11)": 0.446}}}, "at_0_K": {"Hall_coefficient_1e-10_m3_C": {"r²SCAN": {"equal_mean_free_paths": {"field along a": 4.25, "field along c": 1.11, "mean": 3.2}, "equal_relaxation_times": {"field along a": 4.59, "field along c": -0.916, "mean": 2.76}}}, "largest_change_of_a_component_with_finer_meshes_and_sheets_in_r²SCAN": {"equal_mean_free_paths": {"1e-10_m3_C": 0.026, "percent_of_the_largest_component": 0.6}, "equal_relaxation_times": {"1e-10_m3_C": 0.014, "percent_of_the_largest_component": 0.3}}}, "copper_calculated_likewise": {"Hall_coefficient_at_295_K_1e-10_m3_C": {"with_the_phonons'_scattering": {"r²SCAN": -0.399, "PBEsol": -0.389, "RPBE": -0.477}, "equal_mean_free_paths": {"r²SCAN": -0.357, "PBEsol": -0.358, "LAK": -0.35, "HSE06": -0.375}, "equal_relaxation_times": {"r²SCAN": -0.452, "PBEsol": -0.453, "LAK": -0.444, "HSE06": -0.472}}, "transverse_magnetoresistance_at_100_T_nm_percent": {"r²SCAN": 0.027, "PBEsol": 0.027, "LAK": 0.027, "HSE06": 0.028}}, "structure_in_r²SCAN": {"conventional_cell": {"lengths_A": [3.317, 3.317, 20.323], "angles_deg": [90.0, 90.0, 120.0]}, "primitive_vectors_A": [[3.317, 0.0, 0.0], [-1.6585, 2.8726, 0.0], [0.0, 0.0, 20.323]], "fractional_sites": [["Rh", 0.3333, 0.6667, 0.25], ["Rh", 0.6667, 0.3333, 0.75], ["Rh", 0.0, 0.0, 0.1477], ["Rh", 0.0, 0.0, 0.6477], ["Rh", 0.0, 0.0, 0.8523], ["Rh", 0.0, 0.0, 0.3523], ["Rh", 0.3333, 0.6667, 0.0475], ["Rh", 0.6667, 0.3333, 0.5475], ["Rh", 0.6667, 0.3333, 0.9525], ["Rh", 0.3333, 0.6667, 0.4525], ["B", 0.3333, 0.6667, 0.5859], ["B", 0.6667, 0.3333, 0.0859], ["B", 0.6667, 0.3333, 0.4141], ["B", 0.3333, 0.6667, 0.9141], ["B", 0.3333, 0.6667, 0.6963], ["B", 0.6667, 0.3333, 0.1963], ["B", 0.6667, 0.3333, 0.3037], ["B", 0.3333, 0.6667, 0.8037]]}, "notes_on_the_results": {"doubts": ["In HSE06 the program warned of a possible lower state, with a gap or unpaired spins, though true metals can get that warning too. None was searched for.", "For a field along at least one axis, the Hall coefficient's sign depends on the scattering."]}, "run_times": ["r²SCAN relaxation of the crystal, with a search for lower electronic states, in our DFT code (18 atoms): 167 s on 32 vCPUs (AMD EPYC 9755).", "r²SCAN Fermi sheets at 295 K, with their orbits in a magnetic field, in our DFT code, in which at least one calculation stopped for want of memory: 71 s on 16 vCPUs (AMD EPYC).", "r²SCAN Fermi sheets at 295 K, with their orbits in a magnetic field, in our DFT code (18 atoms): 121 s on 16 vCPUs (AMD EPYC).", "r²SCAN Fermi sheets at 0 K, with their orbits in a magnetic field, in our DFT code, 2 runs (18 atoms): 74 to 82 s each on 16 vCPUs (AMD EPYC, AMD EPYC 9R45).", "PBEsol Fermi sheets at 295 K, with their orbits in a magnetic field, in our DFT code, in which at least one calculation stopped for want of memory: 84 s on 16 vCPUs (AMD EPYC).", "PBEsol Fermi sheets at 295 K, with their orbits in a magnetic field, in our DFT code (18 atoms): 73 s on 16 vCPUs (AMD EPYC).", "LAK Fermi sheets at 295 K, with their orbits in a magnetic field, in our DFT code, in which at least one calculation stopped for want of memory: 105 s on 16 vCPUs (AMD EPYC).", "LAK Fermi sheets at 295 K, with their orbits in a magnetic field, in our DFT code (18 atoms): 186 s on 16 vCPUs (AMD EPYC 9755).", "HSE06 Fermi sheets at 295 K, with their orbits in a magnetic field, in our DFT code, in which at least one calculation stopped for want of memory: 321 s on 16 vCPUs (AMD EPYC).", "HSE06 Fermi sheets at 295 K, with their orbits in a magnetic field, in our DFT code (18 atoms): 171 s on 16 vCPUs (Intel Xeon).", "r²SCAN with spin–orbit coupling Fermi sheets at 295 K, with their orbits in a magnetic field, in our DFT code, in which at least one calculation stopped for want of memory: 431 s on 16 vCPUs (Intel Xeon).", "r²SCAN with spin–orbit coupling Fermi sheets at 295 K, with their orbits in a magnetic field, in our DFT code (18 atoms): 118 s on 16 vCPUs (AMD EPYC).", "r²SCAN Fermi sheets at 295 K, for the sum over their triangles, in our DFT code (18 atoms): 649 s on 16 vCPUs (AMD EPYC).", "PBEsol Fermi sheets at 295 K, for the sum over their triangles, in our DFT code, 2 runs (18 atoms): 88 to 1,093 s each on 16 vCPUs (AMD EPYC, Intel Xeon).", "LAK Fermi sheets at 295 K, for the sum over their triangles, in our DFT code, 2 runs (18 atoms): 55 to 838 s each on 16 vCPUs (AMD EPYC).", "HSE06 Fermi sheets at 295 K, for the sum over their triangles, in our DFT code (18 atoms): 154 s on 16 vCPUs (Intel Xeon).", "r²SCAN with spin–orbit coupling Fermi sheets at 295 K, for the sum over their triangles, in our DFT code, in which at least one calculation stopped for want of memory, 2 runs: 222 to 299 s each on 16 vCPUs (Intel Xeon).", "r²SCAN with spin–orbit coupling Fermi sheets at 295 K, for the sum over their triangles, in our DFT code, 2 runs (18 atoms): 122 to 1,494 s each on 32 vCPUs (AMD EPYC, Intel Xeon)."]}